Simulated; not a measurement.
{"formula": "Rb3InSi5O12(OH)2", "space_group": "Cc", "property": "band gap under pressure", "method": {"name": "r²SCAN, from cells of slightly less and more volume with the shape and atoms relaxed, at 0 K", "program": "dft", "known_error": "In our tests of r²SCAN on nine mostly stiff crystals without moments, the gap's dE/d ln V was on average 1.0 eV from the measured one and its dE/dP 7 meV per GPa, though a soft crystal's error per GPa can be many times that."}, "notes": ["The remaining notes are on the crystal's structure and ground state.", "The gap in r²SCAN is typically 20 to 30% too narrow, by our tests."], "caution": "Some of these results are doubtful; see the notes after them.", "structure": {"cell": {"a": 9.098, "b": 11.565, "c": 13.94, "beta": 102.86}, "sites": [["Rb", "4a", 0, 0.0039, 0], ["Rb", "4a", 0.0229, 0.2289, 0.266], ["Rb", "4a", 0.0569, 0.2212, 0.7362], ["In", "4a", 0.2491, 0.2478, 0.5277], ["H", "4a", 0.156, 0.4316, 0.4197], ["H", "4a", 0.2933, 0.421, 0.3281], ["Si", "4a", 0.1058, 0.327, 0.0088], ["Si", "4a", 0.2181, 0.4979, 0.1749], ["Si", "4a", 0.3487, 0.0463, 0.3727], ["Si", "4a", 0.362, 0.1759, 0.9818], ["Si", "4a", 0.3679, 0.0025, 0.1633], ["O", "4a", 0.0062, 0.2439, 0.5073], ["O", "4a", 0.0216, 0.4171, 0.9239], ["O", "4a", 0.0498, 0.4828, 0.1981], ["O", "4a", 0.2066, 0.2503, 0.9492], ["O", "4a", 0.2281, 0.4006, 0.0901], ["O", "4a", 0.2268, 0.1107, 0.4183], ["O", "4a", 0.2301, 0.3741, 0.4131], ["O", "4a", 0.2557, 0.3757, 0.6431], ["O", "4a", 0.2713, 0.1124, 0.6389], ["O", "4a", 0.3198, 0.0728, 0.2544], ["O", "4a", 0.3393, 0.4578, 0.2748], ["O", "4a", 0.3394, 0.0949, 0.0731], ["O", "4a", 0.3507, 0.0949, 0.8837], ["O", "4a", 0.4924, 0.2495, 0.5533]], "relaxed_in": "r²SCAN", "starting_structure": "a measured one from the Crystallography Open Database"}, "values": {"gap_slope_with_pressure_meV_per_GPa": null, "gap_slope_with_log_volume_eV": null, "least_direct_gap_slope_with_log_volume_eV": null, "hydrostatic_bulk_modulus_GPa": null}, "ground_state": {"method": "r²SCAN", "program": "dft", "energy_above_hull_meV_per_atom": 0, "band_gap_eV": 4.96, "magnetic_order": "none"}, "notes_on_the_results": {"notes": ["Under pressure the structure rearranges, with atoms moving by up to 0.14 Å, so the numbers that follow may be far off, and don't count as results. With 2% less and more volume (steps of 0.02 in ln V), and the shape and atoms relaxed, the pressure changes by +0.99 and −0.81 GPa, which is a bulk modulus of 44.9 GPa. Each 1% of volume changes a by 0.23%, b by 0.30% and c by 0.35%, and the angles too. The r²SCAN gap changes by +77 meV when squeezed and by −80 meV when stretched, so dE/d ln V is −3.92 eV and dE/dP is 87.3 meV per GPa. The gap stays direct, so the least direct gap has nearly the same slope."]}, "run_times": {"this_property": ["r²SCAN relaxation in a fixed cell, 9 runs (50 atoms, 75 k-points): from 62 s (5 steps) to 2.7 min (8 steps) on 16 vCPUs, summing to 14 min.", "r²SCAN single point with band energies, 3 runs (50 atoms, 18 k-points, bands at 26 k-points): 21 to 31 s each on 16 vCPUs, summing to 76 s.", "Together these used 4.0 vCPU-hours."]}}